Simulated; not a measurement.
{"formula": "La2ZnNiO6", "space_group": "C2/m", "property": "dielectric response", "method": {"name": "r²SCAN+U (U = 2.4 eV on Ni) perturbation theory, at 0 K", "program": "dft", "known_error": "In our tests against measurements, in r²SCAN without a U, electronic permittivities over 5, in transition metals' compounds, were typically 16% too high (12 crystals), and static ones from 20 to 40 were 16% off (20, mostly measured at room temperature)."}, "notes": ["In our tests on crystals that have gaps under 1.5 eV and no Pb or Bi, the electronic permittivity was up to 40% off.", "The indices and the reflectance, at normal incidence, hold well below the gap and above the vibrations, and the polarisability is by Clausius and Mossotti's relation. A single permittivity is a mean over directions, and the single index and the reflectance follow from the mean electronic permittivity. The principal indices are listed lowest first, and the birefringence is their spread.", "Tensors have x along a and y in the plane of a and b, and a Born tensor is that of the atom at its site's listed position, with a row for each direction of the field. An element's sites are numbered in the structure's order.", "The listed frequencies are harmonic, at Γ and transverse, with each degenerate set given once. Stability away from Γ wasn't calculated.", "The remaining notes are on the crystal's structure and ground state.", "In a compound of low-spin Fe, Co or Ni without moments, the gap in r²SCAN+U can be too wide as well as too narrow."], "caution": "Some of these results are doubtful; see the notes after them.", "structure": {"cell": {"a": 9.423, "b": 5.426, "c": 5.522, "beta": 125.44}, "sites": [["La", "4i", 0.2491, 0, 0.7453], ["Zn", "2a", 0, 0, 0], ["Ni", "2d", 0, 0.5, 0.5], ["O", "4i", 0.2601, 0, 0.1945], ["O", "8j", 0.0357, 0.2581, 0.2974]], "relaxed_in": "r²SCAN+U (U = 2.4 eV on Ni)", "starting_structure": "a calculated one from the Alexandria database"}, "values": {"static_permittivity": 25.5, "electronic_permittivity": 8.05, "ionic_permittivity": 17.4, "refractive_index": 2.84, "principal_refractive_indices": [2.806, 2.836, 2.871], "birefringence": 0.065, "reflectance_below_the_gap": 0.229, "electronic_polarisability_Å3_per_formula_unit": 19.3, "static_permittivity_tensor": [[24.8, 0, -0.1], [0, 28.6, 0], [-0.1, 0, 23.1]], "electronic_permittivity_tensor": [[8.1, 0, -0.18], [0, 8.04, 0], [-0.18, 0, 8.02]], "born_charges_e": [{"site": "La", "mean": 4.34, "tensor": [[4.31, 0, 0.04], [0, 4.25, 0], [-0.5, 0, 4.45]]}, {"site": "Zn", "mean": 3.04, "tensor": [[3.02, 0, -0.21], [0, 3.01, 0], [0.14, 0, 3.1]]}, {"site": "Ni", "mean": 2.41, "tensor": [[2.51, 0, 0.5], [0, 2.36, 0], [-0.52, 0, 2.36]]}, {"site": "O1", "mean": -2.38, "tensor": [[-2.39, 0, -0.79], [0, -1.77, 0], [-0.29, 0, -2.96]]}, {"site": "O2", "mean": -2.34, "tensor": [[-2.34, 0.42, 0.3], [0.69, -2.58, -0.28], [0.49, -0.42, -2.11]]}], "infrared_active_frequencies_cm-1": [146, 157, 171, 225, 236, 246, 270, 301, 368, 405, 421, 442, 585, 586, 603], "permittivity_that_each_adds": [4.44, 2.87, 2.05, 1.57, 1.97, 2.12, 0.19, 0.01, 0.01, 0.15, 0.26, 0.49, 0.45, 0.5, 0.36], "other_optical_frequencies_cm-1": [69, 98, 140, 146, 152, 243, 379, 395, 425, 519, 521, 660], "highest_polar_longitudinal_frequency_cm-1": 660}, "ground_state": {"method": "r²SCAN+U", "program": "dft", "energy_above_hull_meV_per_atom": 2, "magnetic_order": "none"}, "notes_on_the_results": {"notes": ["The k-mesh may be coarse for the vibrations. It wasn't refined further, since a small error in their forces would change the static permittivity by under 4%.", "Of the 17.4 that the ions add to the mean permittivity, 4.44 comes from the vibration at 146 cm⁻¹ (kinetic energy 43% La, 30% O, 14% Ni and 12% Zn), 2.87 from that at 157 cm⁻¹ (44% La, 22% O, 20% Zn and 14% Ni) and 2.12 from that at 246 cm⁻¹ (59% Zn, 26% O and 14% Ni). The polar vibrations' mean frequency, weighted by what each adds and taken over inverse squares, is 185 cm⁻¹.", "The lowest optical vibration's kinetic energy is 100% O, and the highest one's 100% O.", "The structure's symmetry forbids piezoelectricity."]}, "run_times": {"this_property": ["r²SCAN+U DFPT Γ-point phonons, permittivity and Born charges with their ground state (10 atoms, 5×5×5 k-mesh, further k-points of its own for the field's response): 1.8 min on 16 vCPUs (Intel Xeon)."]}}